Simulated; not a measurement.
{"formula": "GaTaO4", "space_group": "C2/m", "property": "orbital make-up of the electronic states", "method": {"name": "r²SCAN, with Löwdin's projections of the states", "program": "our DFT code", "known_error": "In our tests on 61 crystals, our DFT code and VASP agreed within 0.05 eV on a centre and 1 point on a share nine times in ten, but another choice of orbitals often changes a share by 10 to 60% of itself, and typically moves a centre by 0.1 eV, or by 0.3 for an early metal's d and 0.7 for a metal's p."}, "notes": ["Our DFT code projects the states on free atoms' orbitals, made orthogonal by Löwdin's method, and our own script averages over energy, so counts and shares are approximate.", "A shell's centre is the mean energy of the middle 80% of its filled states, over all its element's atoms, and its marks are the means around their 10% and 90% points. Its count includes its share of the bonds, so a formally empty shell has one too.", "What a shell has below the lowest energy that is counted, as in the 2s bands of N, O and F, is left out, so its count can be short.", "Energies are from the valence-band top, and states are counted down to −12 eV, or −17 for Ga 4s. A shell may have gaps between its marks, so its centre is a mean and needn't be a level. Weight in a distant band can pull a mark far out, and the centre too.", "The shares of the highest filled and the lowest empty state are means over any states that are degenerate with them. Those within 0.3 eV can differ, since a flatter band nearby can outweigh that state.", "The rest of the states lies in shells that aren't named, such as most elements' outer s, or in no orbital, as between the atoms. Most metals' empty p shells aren't projected on, so their neighbours' counts and shares take in part of that weight.", "These states are calculated without spin–orbit coupling, which would split Ta 5d.", "The remaining notes are on the crystal's structure and ground state.", "In a wide-gap oxide of Ti, V, Nb, Ta, Mo or W, the gap in r²SCAN is typically 0 to 15% below the measured edge of absorption, by our tests."], "caution": "The crystal's structure or ground state is in some doubt; see the notes after the results.", "structure": {"cell": {"a": 12.488, "b": 3.803, "c": 6.599, "beta": 107.87}, "sites": [["Ga", "4i", 0.1964, 0, 0.3129], ["Ta", "4i", 0.1045, 0, 0.7286], ["O", "4i", 0.0548, 0, 0.3678], ["O", "4i", 0.1382, 0, 0.0154], ["O", "4i", 0.2583, 0, 0.6459], ["O", "4i", 0.3632, 0, 0.2989]], "relaxed_in": "r²SCAN", "starting_structure": "a calculated one from the Open Quantum Materials Database"}, "values": {"filled_shells": {"Ga 4s": {"electrons_per_atom": 0.5, "centre_eV": -5.62, "lower_mark_eV": -6.5, "upper_mark_eV": -2.8}, "Ga 4p": {"electrons_per_atom": 0.7, "centre_eV": -3.56, "lower_mark_eV": -5.1, "upper_mark_eV": -1.5}, "Ta 5d": {"electrons_per_atom": 2.3, "centre_eV": -3.37, "lower_mark_eV": -5.3, "upper_mark_eV": -1.4}, "O 2p": {"electrons_per_atom": 4.9, "centre_eV": -2.21, "lower_mark_eV": -5.0, "upper_mark_eV": -0.5}}, "shares_within_0.3_eV_of_the_valence_band_top_percent": {"O 2p": 97, "Ta 5d": 1, "the rest": 2}, "shares_within_0.3_eV_of_the_conduction_band_bottom_percent": {"Ta 5d": 79, "O 2p": 14, "Ga 4s": 3, "Ga 4p": 1, "the rest": 3}, "shares_of_the_highest_filled_state_percent": {"O 2p": 98, "the rest": 2}, "shares_of_the_lowest_empty_state_percent": {"Ta 5d": 85, "O 2p": 13, "the rest": 2}}, "ground_state": {"method": "r²SCAN", "program": "our DFT code", "energy_above_hull_meV_per_atom": 11, "magnetic_order": "none"}, "notes_on_the_results": {"notes": ["The remaining notes are on the crystal's structure and ground state.", "The crystal lies 11 meV per atom above another structure of this formula, one built by analogy with a form of InTaO₄, in space group P2/c."]}, "run_times": {"this_property": ["Our DFT code, r²SCAN single point with density of states (12 atoms, 196 k-points, 2,025-point k-mesh for the density of states): 30 s on 16 vCPUs (AMD EPYC)."]}}